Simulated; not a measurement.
{"material": "amorphous B₇₄N₂₆ at 3.061 g/cm³", "nominal_atomic_percent": {"B": 74.0, "N": 26.0}, "how_its_cells_were_made": "Learned potentials (NEPs) cooled 6 melts of about 100 atoms (starting temperature 3800 to 4600 K) at 8.7 to 36 K/ps, at the stated density. Of several coolings of each, the amorphous one of lowest energy was annealed by the learned potential PET-MAD. The amorphous ones were 6 from NEP89. VASP, in r²SCAN+rVV10 without spin, then relaxed each glass's atoms at 0 K. Springs hindered gas molecules from forming while it was hot. The density is an input. So fast a quench leaves far more dangling bonds than a real film has, and the composition may really crystallise or unmix.", "cell": "Number 6 of 6. One cell's values scatter about the glass's.", "atoms_in_the_cell": {"B": 74, "N": 26}, "structure": {"method": "A learned potential's quench, last relaxed in r²SCAN+rVV10 by our DFT code.", "cubic_cell_side_angstrom": 8.579, "positions_angstrom": {"B": [[1.46, 2.92, 6.66], [8.35, 1.64, 8.14], [0.12, 5.89, 7.29], [6.13, 1.25, 0.48], [3.9, 0.77, 1.11], [4.11, 1.95, 7.51], [5.35, 0.34, 2.29], [7.66, 7.15, 5.39], [5.82, 7.37, 2.44], [7.75, 4.52, 7.01], [5.29, 7.06, 4.47], [1.38, 1.05, 1.65], [4.14, 3.7, 7.22], [3.67, 6.84, 4.21], [2.93, 2.93, 2.14], [8.13, 7.55, 3.76], [0.4, 8.42, 6.77], [5.57, 5.85, 1.78], [2.11, 8.02, 8.55], [6.21, 6.53, 5.91], [2.8, 6.47, 8.34], [0.86, 4.34, 7.5], [1.34, 5.71, 8.4], [6.84, 8.57, 1.62], [1.77, 7.3, 2.61], [6.77, 3.77, 8.3], [0.06, 1.06, 5.53], [6.08, 8.1, 5.62], [7.04, 5.11, 1.05], [7.11, 1.94, 4.72], [0.26, 5.23, 2.05], [2.82, 3.01, 7.97], [5.66, 5.27, 4.91], [4.8, 3.18, 0.9], [6.7, 2.98, 3.23], [4.53, 0.61, 6.34], [6.09, 5.96, 3.35], [1.97, 4.3, 5.92], [3.28, 0.68, 3.37], [1.4, 6.76, 5.14], [7.18, 5.23, 5.58], [8.06, 3.22, 4.25], [1.11, 0.7, 4.27], [7.15, 5.7, 8.08], [7.81, 0.53, 2.89], [5.04, 2.61, 3.52], [7.32, 3.34, 1.57], [3.75, 7.85, 0.3], [0.64, 2.89, 3.06], [4.45, 4.91, 2.63], [4.07, 6.21, 1.0], [6.91, 4.6, 4.0], [2.7, 2.61, 4.67], [4.41, 6.7, 7.87], [5.19, 8.29, 7.66], [1.04, 3.39, 0.54], [4.21, 7.7, 1.96], [7.33, 0.26, 4.72], [2.95, 0.07, 5.95], [4.23, 4.53, 4.96], [3.32, 6.18, 6.64], [2.5, 5.24, 1.05], [8.4, 7.88, 0.75], [4.93, 2.48, 6.04], [6.72, 8.31, 8.42], [7.6, 3.07, 6.14], [5.21, 0.42, 4.72], [6.01, 6.79, 7.51], [5.48, 5.54, 0.1], [8.38, 6.24, 0.51], [8.56, 4.77, 4.44], [7.79, 5.94, 3.32], [2.05, 1.59, 7.81], [2.16, 4.88, 3.54]], "N": [[0.55, 1.33, 2.89], [2.52, 3.67, 0.83], [4.79, 1.06, 3.48], [2.86, 1.39, 2.03], [3.42, 4.75, 6.27], [1.03, 1.86, 0.36], [0.32, 7.01, 6.25], [4.18, 3.01, 4.77], [2.1, 3.32, 3.37], [3.56, 5.31, 3.77], [7.15, 2.36, 0.24], [2.52, 1.07, 4.63], [3.17, 7.74, 3.03], [6.35, 2.42, 5.92], [8.12, 0.12, 7.99], [1.35, 5.2, 4.83], [0.13, 2.15, 6.65], [4.4, 3.44, 2.29], [5.18, 4.09, 8.36], [1.9, 0.22, 7.21], [0.22, 3.7, 1.79], [1.69, 5.7, 2.33], [1.28, 8.17, 1.28], [4.73, 1.81, 0.36], [1.04, 7.68, 3.92], [2.83, 7.11, 5.54]]}}, "density": {"method": "It's an input.", "g_per_cm3": 3.06}, "pressure": {"method": "The static pressure at that density, in r²SCAN+rVV10 by our DFT code.", "known_error": "It was within 1.5 GPa of VASP's in 19 films. It depends on the quench, and isn't a prediction of a deposited film's stress.", "caution": "Some of these results are doubtful; see the notes after them.", "gpa": 14.2, "notes_on_the_results": {"caution": ["At this density the quenched network is strongly compressed, so the values below aren't those of a film that is free of stress."]}}, "thermal_conductivity": {"method": "Calculated by the harmonic theory of Allen and Feldman, in r²SCAN+rVV10 without spin, by our plane-wave PAW DFT code. That relaxed the cell's atoms again at its volume, to 0.003 eV/Å, and found its force constants by perturbation theory, at 500 eV and the k-point (¼, ¼, ¼). They were interpolated to 4×4×4 wavevectors, with the long-ranged forces of the Born charges. A mode's diffusivity sums its couplings to the others by the heat flux, and we gave that sum's delta function a Gaussian's standard deviation of 2.5 meV, which is four spacings of the lower half of the modes. The modes have Bose–Einstein statistics, and the structure is frozen at every temperature. Anharmonicity, the long free paths of sound waves, any electrons' heat and a film's interfaces are left out.", "known_error": "It failed its check, and can read far too low. For 17 films of silicon nitride, silicon and carbon at room temperature, it gave a median 0.7 of the measured value, and 0.4 to 1.0 for eight in ten. It told them apart no better than one constant does. Hydrogenated silicon came out at a third of the measured value, and a bulk diamond-like carbon at under a tenth. Three carbon films read 0.8 to 1.5 at room temperature, and 0.4 to 0.9 at 100 K.", "cautions": ["Some of these results are doubtful; see the notes after them."], "at_300_k_w_per_m_k": 2.26, "along_x_y_and_z_at_300_k_w_per_m_k": [2.26, 2.45, 2.06], "by_temperature_w_per_m_k": {"100 K": 0.504, "150 K": 0.988, "200 K": 1.48, "250 K": 1.91, "300 K": 2.26, "400 K": 2.77, "500 K": 3.09, "600 K": 3.29}, "notes_on_the_results": {"cautions": ["In this cell, halving or doubling the Gaussian changes the value at 300 K by 15%.", "In this cell, halving or doubling the Gaussian changes the value at 100 K by 46%."]}}, "dielectric_response": {"method": "Perturbation theory in r²SCAN+rVV10 by our DFT code, on a shifted 2×2×2 mesh, with the ions' part from the harmonic modes at Γ. One soft mode can dominate that part in a cell.", "known_error": "These weren't checked against measurements, and defect levels in a quenched cell's gap can inflate them. In 16 cells the electronic constant was a median 7% above that of a method in VASP, and the static one 11%.", "electronic_dielectric_constant": 13.5, "static_dielectric_constant": 19.6, "mean_born_charges_e": {"B": 0.84, "N": -2.38}}, "run_times": ["r²SCAN+rVV10 relaxation, perturbation theory with a field and Allen–Feldman sums in our DFT code (100 atoms): 308 s on 16 vCPUs (AMD EPYC)."]}